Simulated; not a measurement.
{"formula": "HgTe", "space_group": "Fm-3m", "property": "phonon-limited electrical resistivity", "method": {"name": "An attempt at harmonic phonons and their coupling to the electrons by linear response in r²SCAN, without spin–orbit coupling", "program": "dft", "known_error": "In our tests, several metals that have been made had an imaginary phonon in PBEsol, and of the 48 that didn't, three had one in r²SCAN."}, "notes": ["The second relaxation and the linear response have no dispersion forces.", "The remaining notes are on the crystal's structure and ground state.", "A real form can lie above another if it is made at high pressure or temperature. DFT can also misrank two forms, as r²SCAN puts rutile above anatase, and hcp Co above bcc."], "caution": "The crystal's structure or ground state is in some doubt; see the notes after the results.", "values": {"resistivity_300K_microohm_cm": null}, "structure": {"cell": {"a": 6.045}, "sites": [["Hg", "4a", 0, 0, 0], ["Te", "4b", 0.5, 0.5, 0.5]], "relaxed_in": "r²SCAN+rVV10", "starting_structure": "a calculated one from the Materials Project"}, "ground_state": {"method": "r²SCAN+rVV10", "program": "dft", "energy_above_hull_meV_per_atom": 94, "magnetic_order": "none"}, "notes_on_the_results": {"notes": ["No value is given. In r²SCAN it has an imaginary harmonic phonon, of 4.4i meV at q = (0.33, 0.33, 0.33) in the reciprocal axes of the cell that is given. The crystal may distort, or be held by its atoms' own motion, or the functional may be wrong. A mode this small can also come from too few k-points. Over the two modes of that frequency, Te has 98% of the atoms' mean square displacement. Of the mean square motion between Te and its nearest neighbours (Hg), 33% is along the bonds and the rest across them. The run stops at the first phonon past about 2.5i meV, so any that it hadn't reached may be more strongly imaginary. For the linear response, the crystal was first relaxed again in r²SCAN, where its volume is 2.3% larger. Spin–orbit coupling is left out, which may matter with Hg.", "The remaining notes are on the crystal's structure and ground state.", "The crystal's relaxation moved far from the starting structure.", "The crystal's relaxation began in space group Cmcm with 4 atoms in the primitive cell, and ended within 0.03 Å of the higher symmetry of space group Fm-3m.", "The crystal lies 94 meV per atom above another structure of this formula, a measured one (COD 1537778) in space group F-43m."]}, "run_times": {"this_property": ["r²SCAN single point (2 atoms, 6×6×6 k-mesh): 5 s on 4 vCPUs (AMD EPYC).", "r²SCAN relaxation, 2 runs (2 atoms): 9 s (12×12×12 k-mesh, 5 steps) and 9 s (16×16×16 k-mesh, 3 steps) on 4 vCPUs (AMD EPYC).", "r²SCAN DFPT electron–phonon coupling with its ground state, Boltzmann resistivity and Eliashberg equations, stopped early after an imaginary phonon (2 atoms, 9×9×9 k-mesh, 3×3×3 q-mesh): 68 s on 16 vCPUs (AMD EPYC).", "Together these used 20 vCPU-minutes."]}}